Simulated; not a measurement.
{"formula": "Zr2CuSi", "space_group": "P2_1/m", "property": "Bader charges", "method": {"name": "r²SCAN, with Bader's analysis of the density", "program": "our DFT code", "known_error": "In our tests on over 100 crystals, our DFT code's and VASP's mean charges of an element differed by 0.01 e in the median, and by about 0.3 e at most, in perchlorates, where our DFT code's match a calculation with all the electrons."}, "notes": ["A Bader charge is not an oxidation state: in a salt it's usually smaller, and in an alloy it also counts how the atoms share the space.", "Our own script averages the atoms' charges, and gives any maximum of the density on a bond between two like atoms of a non-metal or metalloid to those atoms.", "Electrons between the atoms, as in an electride, count as an atom's unless the density has a maximum there."], "caution": "The crystal's structure or ground state is in some doubt; see the notes after the results.", "values": {"mean_charges_e": {"Zr": 1.44, "Cu": -1.38, "Si": -1.5}, "mean_basin_volumes_Å3": {"Zr": 15.6, "Cu": 18.7, "Si": 21.7}}, "structure": {"cell": {"a": 5.383, "b": 3.729, "c": 7.612, "beta": 110.56}, "sites": [["Zr", "2e", 0.2061, 0.25, 0.4228], ["Zr", "2e", 0.2113, 0.25, 0.9321], ["Cu", "2e", 0.642, 0.25, 0.7862], ["Si", "2e", 0.6481, 0.25, 0.2885]], "relaxed_in": "r²SCAN", "starting_structure": "a calculated one from the Alexandria database"}, "ground_state": {"method": "r²SCAN", "program": "our DFT code", "energy_above_hull_meV_per_atom": 48, "magnetic_order": "ferromagnetic", "kind_of_order_is_decided_in_this_method": false}, "notes_on_the_results": {"notes": ["The remaining notes are on the crystal's structure and ground state.", "The magnetic order is undecided, since the lowest states are too close to rank with confidence. DFT often gives a metal weak moments that the real one lacks, so this one's may not be real."]}, "run_times": {"this_property": ["Our DFT code, r²SCAN single point with Bader charges (8 atoms, 630 k-points, spin-polarised): 51 s on 16 vCPUs (AMD EPYC)."]}}